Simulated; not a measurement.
{"formula": "YNi4B", "space_group": "P6/mmm", "property": "electron–phonon coupling and superconductivity", "method": {"name": "Harmonic phonons and their coupling to the electrons by linear response in r²SCAN, without spin–orbit coupling, and then the isotropic Eliashberg equations, with an assumed μ* of 0.13, the conventional value (arXiv:cond-mat/9604124), which we take at the phonons' root mean square energy", "program": "dft", "known_error": "In our tests on 39 superconductors it gave 0.3 to 5.5 times the measured transition temperature, and typically 1.3 times, on 20 its λ was typically 1.5 times the value inferred from experiment, and a few metals that hardly superconduct, or don't, got transitions of up to 12 K."}, "notes": ["The mesh of phonons stands for a supercell 14 Å wide. The electrons' smearing of 0.4 eV, with which the phonons were calculated, can hide a weak charge-density wave. For the sums over the Fermi surface, the phonons and their coupling were interpolated onto a much denser mesh.", "A transition temperature of zero means that none was found down to 0.1 K."], "caution": "Some of these results are doubtful; see the notes after them.", "structure": {"cell": {"a": 4.946, "c": 6.882}, "sites": [["Y", "1a", 0, 0, 0], ["Y", "1b", 0, 0, 0.5], ["Ni", "2c", "1/3", "2/3", 0], ["Ni", "6i", 0.5, 0, 0.2918], ["B", "2d", "1/3", "2/3", 0.5]], "relaxed_in": "r²SCAN", "starting_structure": "a calculated one from the Materials Project"}, "values": {"electron_phonon_coupling_lambda": 0.23, "lambda_by_the_element_that_moves": {"Y": 0.05, "Ni": 0.16, "B": 0.02}, "three_lowest_branches_share_of_lambda_percent": 19, "most_strongly_coupled_share_of_the_zone_that_gives_half_of_lambda_percent": 42, "superconducting_temperature_K": 0.0, "superconducting_temperature_at_other_mu_star_K": {"0.10": 0, "0.16": 0}, "superconducting_temperature_anisotropic_K": 0.0, "sommerfeld_coefficient_with_phonon_enhancement_mJ_per_K2_per_mol_of_formula_units": 6.3, "states_of_both_spins_at_fermi_level_per_eV_per_atom": 0.36, "plasma_energy_eV": 3.6, "root_mean_square_fermi_speed_1e6_m_per_s": 0.41, "coupling_weighted_logarithmic_mean_phonon_energy_meV": 19, "coupling_weighted_root_mean_square_phonon_energy_meV": 27, "lambda_times_mean_square_phonon_energy_meV2": 160, "phonon_energy_below_which_half_of_lambda_lies_meV": 18, "highest_phonon_energy_meV": 78}, "measured": ["The measured Sommerfeld coefficient is 14.1 mJ/K² per mole of formula units, at a low temperature, from the heat capacity (Hong et al., Journal of Applied Physics, 1993).", "A measured coefficient includes the enhancement of the electrons' mass by phonons and by spin fluctuations.", "Measured: Sommerfeld coefficient 2.35 mJ/(K² mol of atoms) (at a low temperature, from the heat capacity)."], "ground_state": {"method": "r²SCAN", "program": "dft", "energy_above_hull_meV_per_atom": 0, "magnetic_order": "none"}, "notes_on_the_results": {"notes": ["With an eighth of the points on the mesh for the Fermi surface, λ comes out 2% lower. The full mesh's density of states is within 3% of the converged one. The phonons' own mesh wasn't refined. At q = (0.5, 0, 0) and q = (0.5, 0, 0.5) in the reciprocal axes of the cell that is given, where a distortion would double the primitive cell, the phonons are merely interpolated, so an instability there could be missed."]}, "run_times": {"this_property": ["r²SCAN single point, 2 runs (12 atoms): 12 s (100 k-points) and 16 s (700 k-points) on 4 vCPUs (Intel Xeon).", "r²SCAN relaxation (12 atoms, 384 k-points, 2 steps): 8 s on 16 vCPUs (AMD EPYC).", "r²SCAN DFPT electron–phonon coupling with its ground state, Boltzmann resistivity and Eliashberg equations (12 atoms, 144 k-points, 18-point q-mesh, 3,888-point fine k- and q-mesh): 16 min on 60 vCPUs (Intel Xeon).", "Together these used 16 vCPU-hours."]}}